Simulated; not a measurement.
{"formula": "RbAuSe2", "space_group": "P4/mbm", "property": "band gap", "method": {"name": "HSE06, without phonons or spin–orbit coupling, but for the values that name the coupling", "program": "dft", "known_error": "In our tests on 150 semiconductors to which it gave 1 to 4 eV, HSE06 missed the measured gap by 0.3 eV on average, and was up to about 1 eV too narrow in ionic ones."}, "notes": ["HSE06's band edges were sought on its k-mesh, at points where the ground state's bands lie at or near their edges, and where its own levels pointed to a narrower gap. So a place that symmetry doesn't fix is usually taken from those bands, and is only rough.", "The change that spin–orbit coupling makes to the gap is from HSE06 made self-consistent with it.", "Coordinates of k are in the reciprocal axes of the conventional cell."], "caution": "The crystal's structure or ground state is in some doubt; see the notes after the results.", "structure": {"cell": {"a": 7.891, "c": 3.706}, "sites": [["Rb", "2a", 0, 0, 0], ["Au", "2d", 0, 0.5, 0], ["Se", "4h", 0.1488, 0.6488, 0.5]], "relaxed_in": "r²SCAN+rVV10", "starting_structure": "a calculated one, made by putting other elements into a structure from the Materials Project or the Crystallography Open Database and relaxing it with the learned potential PET-OMat"}, "values": {"band_gap_eV": 1.77, "gap_type": "indirect", "valence_top_at": "Γ", "conduction_bottom_at": "near k = (0.5, 0.44, 0.23)", "least_direct_gap_eV": 2.12, "least_direct_gap_at": "near k = (0.14, 0, 0.21)", "band_gap_with_spin_orbit_eV": 1.77, "least_direct_gap_with_spin_orbit_eV": 2.09}, "ground_state": {"method": "r²SCAN+rVV10", "program": "dft", "energy_above_hull_meV_per_atom": 0, "band_gap_eV": 1.11, "band_gap_with_spin_orbit_eV": 1.1, "magnetic_order": "none"}, "notes_on_the_results": {"notes": ["The remaining notes are on the crystal's structure and ground state.", "Learned potentials relaxed some other structures of this formula and put them higher, and DFT didn't calculate them, so one may still be lower."]}, "run_times": {"this_property": ["HSE06 single point with band energies, 2 runs (8 atoms, bands at 2 k-points): 10 s (45 k-points) and 47 s (64 k-points) on 16 vCPUs.", "HSE06+SOC single point with band energies (8 atoms, 45 k-points, bands at 2 k-points): 1.7 min on 32 vCPUs (Intel Xeon).", "Together these used 70 vCPU-minutes."]}}